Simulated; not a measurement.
{"formula": "RbGaCl4", "space_group": "Pnma", "property": "phonon spectrum", "method": {"name": "harmonic phonons by finite displacements in r²SCAN+rVV10", "program": "Our DFT code for the forces and phonopy 4.13 for the interpolation, with our own scripts for the force constants and sums", "known_error": "In our tests of r²SCAN, 11 of 136 crystals with a measured structure had an imaginary mode, and in 7 crystals whose lowest mode was at 20i to 73i cm⁻¹, VASP's lay within 9 cm⁻¹ of it."}, "notes": ["The force constants are from frozen waves at 8 distinct wavevectors, on a superlattice that is at least 13 Å across.", "The LO–TO splitting is from Born charges and ε∞ found by perturbation theory in our DFT code with r²SCAN.", "The optical frequencies at Γ are without the shift of the longitudinal modes.", "The zone's boundary is listed only where a wave doubles the cell.", "The dispersion's lines are in the reciprocal axes of the conventional cell, and run from Γ up to the wave that doubles the primitive cell. A point with * is interpolated, which is least sure for the lowest branches, and can make a real mode imaginary. At ζ = 0 the longitudinal modes have their shift for that direction.", "A negative frequency is an imaginary one.", "Wavevectors q are in the reciprocal axes of the conventional cell.", "The remaining notes are on the crystal's structure and ground state.", "The gap of a halide in r²SCAN+rVV10 is typically 25 to 35% too narrow, by our tests."], "caution": "Some of these results are doubtful; see the notes after them.", "values": {"has_imaginary_modes": true, "most_imaginary_frequency_cm-1": -27, "most_imaginary_at": "Γ", "highest_frequency_cm-1": 410, "optical_frequencies_at_gamma_cm-1": [-27, -17, -14, 14, 17, 23, 26, 33, 33, 35, 39, 43, 44, 48, 50, 51, 55, 59, 59, 61, 62, 62, 63, 65, 68, 70, 73, 74, 76, 83, 89, 94, 94, 114, 115, 118, 120, 122, 125, 127, 127, 136, 141, 148, 149, 149, 150, 151, 159, 159, 160, 166, 168, 348, 349, 353, 355, 366, 366, 373, 374, 374, 375, 381, 385, 386, 391, 400, 400], "highest_longitudinal_frequency_at_gamma_cm-1": 410, "frequencies_at_zone_boundary_cm-1": {"q = (1/2, 0, 1/2)": [-22, -22, -7, -7, 23, 23, 29, 29, 29, 29, 35, 35, 38, 38, 40, 40, 47, 47, 50, 50, 53, 53, 56, 56, 64, 64, 72, 72, 74, 74, 75, 75, 87, 87, 92, 92, 114, 114, 120, 120, 124, 124, 124, 124, 144, 144, 145, 145, 152, 152, 153, 153, 165, 165, 167, 167, 350, 350, 352, 352, 366, 366, 373, 373, 380, 380, 381, 381, 388, 388, 406, 406], "q = (1/2, 0, 0)": [-21, -21, 9, 9, 16, 16, 18, 18, 22, 22, 38, 38, 39, 39, 44, 44, 50, 50, 50, 50, 55, 55, 59, 59, 65, 65, 67, 67, 68, 68, 71, 71, 86, 86, 100, 100, 117, 117, 118, 118, 123, 123, 127, 127, 138, 138, 149, 149, 149, 149, 155, 155, 162, 162, 172, 172, 349, 349, 354, 354, 366, 366, 373, 373, 375, 375, 385, 385, 389, 389, 408, 408], "q = (0, 1/2, 1/2)": [-17, -17, 10, 10, 22, 22, 35, 35, 39, 39, 39, 39, 41, 41, 47, 47, 48, 48, 54, 54, 55, 55, 68, 68, 74, 74, 74, 74, 76, 76, 80, 80, 86, 86, 95, 95, 111, 111, 115, 115, 128, 128, 128, 128, 143, 143, 144, 144, 147, 147, 152, 152, 158, 158, 165, 165, 349, 349, 349, 349, 370, 370, 374, 374, 375, 375, 389, 389, 392, 392, 398, 398], "q = (0, 0, 1/2)": [-17, -17, -11, -11, 15, 15, 23, 23, 33, 33, 38, 38, 38, 38, 43, 43, 49, 49, 49, 49, 55, 55, 59, 59, 63, 63, 65, 65, 74, 74, 74, 74, 90, 90, 94, 94, 112, 112, 122, 122, 124, 124, 124, 124, 143, 143, 146, 146, 150, 150, 158, 158, 159, 159, 167, 167, 350, 350, 352, 352, 366, 366, 373, 373, 379, 379, 383, 383, 395, 395, 401, 401], "q = (0, 1/2, 0)": [-10, -10, 6, 6, 26, 26, 29, 29, 30, 30, 39, 39, 46, 46, 48, 48, 49, 49, 55, 55, 57, 57, 60, 60, 68, 68, 71, 71, 81, 81, 85, 85, 86, 86, 95, 95, 109, 109, 116, 116, 130, 130, 130, 130, 142, 142, 143, 143, 148, 148, 152, 152, 157, 157, 165, 165, 349, 349, 349, 349, 372, 372, 373, 373, 382, 382, 383, 383, 393, 393, 397, 397], "q = (1/2, 1/2, 0)": [3, 3, 3, 3, 27, 27, 27, 27, 37, 37, 37, 37, 40, 40, 40, 40, 51, 51, 51, 51, 63, 63, 63, 63, 73, 73, 73, 73, 81, 81, 81, 81, 89, 89, 89, 89, 113, 113, 113, 113, 129, 129, 129, 129, 143, 143, 143, 143, 150, 150, 150, 150, 162, 162, 162, 162, 349, 349, 349, 349, 373, 373, 373, 373, 380, 380, 380, 380, 397, 397, 397, 397], "q = (1/2, 1/2, 1/2)": [13, 13, 13, 13, 30, 30, 30, 30, 37, 37, 37, 37, 43, 43, 43, 43, 49, 49, 49, 49, 61, 61, 61, 61, 68, 68, 68, 68, 84, 84, 84, 84, 91, 91, 91, 91, 113, 113, 113, 113, 128, 128, 128, 128, 143, 143, 143, 143, 150, 150, 150, 150, 162, 162, 162, 162, 349, 349, 349, 349, 372, 372, 372, 372, 382, 382, 382, 382, 397, 397, 397, 397]}, "dispersion_cm-1": {"(ζ, 0, 0)": {"ζ = 0": [-27, -17, -14, 0, 0, 0, 14, 23, 24, 26, 33, 33, 35, 39, 43, 44, 48, 50, 51, 55, 59, 59, 61, 62, 62, 63, 65, 68, 70, 73, 74, 76, 83, 89, 94, 101, 114, 115, 118, 120, 121, 125, 127, 127, 136, 141, 148, 149, 149, 150, 151, 159, 159, 166, 168, 173, 348, 349, 353, 355, 366, 366, 373, 374, 374, 375, 384, 385, 386, 400, 400, 410], "ζ = 1/4*": [-25, -17, -14, 9, 12, 16, 17, 22, 25, 25, 27, 36, 37, 39, 42, 46, 47, 49, 54, 54, 56, 58, 61, 61, 64, 65, 66, 66, 68, 69, 73, 75, 81, 91, 95, 101, 115, 116, 118, 120, 121, 124, 127, 127, 137, 140, 148, 149, 149, 150, 152, 158, 160, 163, 170, 172, 348, 349, 353, 355, 366, 366, 373, 374, 374, 375, 385, 386, 386, 394, 405, 410], "ζ = 1/2": [-21, -21, 9, 9, 16, 16, 18, 18, 22, 22, 38, 38, 39, 39, 44, 44, 50, 50, 50, 50, 55, 55, 59, 59, 65, 65, 67, 67, 68, 68, 71, 71, 86, 86, 100, 100, 117, 117, 118, 118, 123, 123, 127, 127, 138, 138, 149, 149, 149, 149, 155, 155, 162, 162, 172, 172, 349, 349, 354, 354, 366, 366, 373, 373, 375, 375, 385, 385, 389, 389, 408, 408]}, "(0, ζ, 0)": {"ζ = 0": [-17, -14, -14, 0, 0, 0, 14, 17, 23, 26, 33, 33, 35, 39, 43, 44, 48, 50, 51, 59, 59, 61, 62, 62, 63, 65, 66, 68, 70, 73, 76, 79, 83, 89, 94, 94, 114, 115, 118, 121, 121, 125, 127, 127, 136, 148, 149, 149, 150, 150, 151, 159, 159, 160, 166, 168, 348, 349, 353, 355, 366, 373, 374, 374, 375, 381, 385, 386, 391, 391, 400, 400], "ζ = 1/4*": [-16, -12, -4, 11, 14, 15, 24, 29, 30, 30, 36, 37, 40, 42, 49, 50, 50, 52, 53, 55, 56, 58, 60, 61, 64, 65, 67, 70, 75, 78, 81, 81, 86, 88, 89, 91, 111, 113, 117, 119, 126, 128, 128, 129, 139, 145, 146, 146, 149, 150, 153, 155, 158, 159, 165, 166, 348, 349, 351, 352, 369, 372, 373, 375, 377, 382, 383, 386, 391, 393, 398, 399], "ζ = 1/2": [-10, -10, 6, 6, 26, 26, 29, 29, 30, 30, 39, 39, 46, 46, 48, 48, 49, 49, 55, 55, 57, 57, 60, 60, 68, 68, 71, 71, 81, 81, 85, 85, 86, 86, 95, 95, 109, 109, 116, 116, 130, 130, 130, 130, 142, 142, 143, 143, 148, 148, 152, 152, 157, 157, 165, 165, 349, 349, 349, 349, 372, 372, 373, 373, 382, 382, 383, 383, 393, 393, 397, 397]}, "(0, 0, ζ)": {"ζ = 0": [-27, -17, -14, 0, 0, 0, 14, 17, 23, 33, 33, 34, 35, 39, 43, 44, 48, 50, 51, 55, 59, 59, 61, 62, 62, 65, 68, 70, 70, 74, 76, 77, 84, 89, 94, 94, 115, 115, 118, 120, 121, 125, 127, 127, 136, 141, 148, 149, 150, 151, 157, 159, 159, 160, 166, 168, 348, 349, 353, 355, 366, 366, 373, 374, 375, 381, 385, 386, 391, 394, 400, 404], "ζ = 1/4*": [-23, -16, -14, 6, 10, 15, 22, 23, 26, 27, 30, 39, 40, 42, 42, 43, 46, 47, 48, 55, 57, 58, 59, 61, 64, 64, 67, 68, 71, 74, 75, 76, 87, 89, 94, 94, 113, 114, 120, 121, 122, 124, 126, 127, 138, 143, 147, 148, 150, 150, 158, 159, 159, 159, 166, 168, 349, 350, 352, 354, 366, 366, 373, 373, 376, 380, 384, 385, 392, 395, 400, 402], "ζ = 1/2": [-17, -17, -11, -11, 15, 15, 23, 23, 33, 33, 38, 38, 38, 38, 43, 43, 49, 49, 49, 49, 55, 55, 59, 59, 63, 63, 65, 65, 74, 74, 74, 74, 90, 90, 94, 94, 112, 112, 122, 122, 124, 124, 124, 124, 143, 143, 146, 146, 150, 150, 158, 158, 159, 159, 167, 167, 350, 350, 352, 352, 366, 366, 373, 373, 379, 379, 383, 383, 395, 395, 401, 401]}}, "density_of_states": {"bin_width_cm-1": 25, "percent_of_modes": [6, 16, 16, 9, 7, 12, 9, 0, 0, 0, 0, 0, 0, 3, 8, 9, 2], "percent_imaginary": 2.8}, "mean_frequency_cm-1": null, "zero_point_energy_meV_per_atom": null, "vibrational_entropy_J_per_K_mol_atoms": null, "isochoric_heat_capacity_J_per_K_mol_atoms": null}, "structure": {"cell": {"a": 10.961, "b": 6.985, "c": 9.237}, "sites": [["Rb", "4c", 0.1835, 0.25, 0.181], ["Ga", "4c", 0.0696, 0.25, 0.6892], ["Cl", "4c", 0.2321, 0.25, 0.5541], ["Cl", "4c", 0.4012, 0.25, 0.9349], ["Cl", "8d", 0.077, -0.0008, 0.8298]], "relaxed_in": "r²SCAN+rVV10", "starting_structure": "a measured one from the Crystallography Open Database"}, "ground_state": {"method": "r²SCAN+rVV10", "program": "our DFT code", "energy_above_hull_meV_per_atom": 0, "magnetic_order": "none"}, "notes_on_the_results": {"notes": ["There are imaginary modes at 6 of the 8 wavevectors that were calculated. The lowest calculated mode is 27i cm⁻¹ at Γ. It has 78% of its kinetic energy on Cl and 21% on Rb. Cl moves furthest. So the crystal would distort at 0 K, unless zero-point motion prevents it. Heat can make such a structure stable, which harmonic phonons can't show.", "The sums over the modes don't count as values, since they need every mode to be real. With every imaginary mode, which is 2.8% of all, taken as a real one of the same size, the sums over the zone give a mean frequency of 148 cm⁻¹, a zero-point energy of 27.4 meV per atom, and at 298 K an entropy of 44.9 and a heat capacity of 23.3 J/(K·mol of atoms). The lowest gap in the spectrum runs from 101 to 109 cm⁻¹."]}, "run_times": {"this_property": ["Our DFT code, r²SCAN+rVV10 single point (24 atoms, 16 k-points): 31 s on 4 vCPUs (AMD EPYC).", "Our DFT code, r²SCAN+rVV10 single point, 92 runs: from 9 s (24 atoms, 16 k-points) to 24 s (48 atoms, 8 k-points) on 16 vCPUs, summing to 26 min.", "Our DFT code, r²SCAN DFPT permittivity and Born charges with their ground state (24 atoms, 16 k-points, further k-points of its own for the field's response): 37 s on 16 vCPUs (AMD EPYC).", "phonopy, phonon spectrum and thermal properties from given force constants (24 atoms): 4 s on 4 vCPUs (AMD EPYC).", "phonopy, phonon density of states from given force constants (24 atoms): 2 s on 4 vCPUs (AMD EPYC).", "phonopy, phonon dispersion from given force constants (24 atoms): 2 s on 4 vCPUs (AMD EPYC).", "Together these used 7.2 vCPU-hours."]}}